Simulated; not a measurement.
{"formula": "ZrTi4In3", "space_group": "P4/mmm", "property": "magnetic moments under pressure", "method": {"name": "r²SCAN, from cells of slightly less and more volume with the shape and atoms relaxed, at 0 K", "program": "dft", "known_error": "In our tests of r²SCAN on three strongly magnetic metals, the net moment's fall with pressure was within 12% of the measured one in two of them, but three times too small in YFe₂, and in 29 crystals whose d ln m/d ln V was 1 or more, another meta-GGA found no magnetic order in half, and typically differed by a factor of two in the rest."}, "notes": ["The remaining notes are on the crystal's structure and ground state.", "r²SCAN can give a metal moments that are too large, or that the real one lacks, and can choose the wrong order."], "values": {"log_moment_slope_with_log_volume": 2.07, "hydrostatic_bulk_modulus_GPa": 96.5}, "structure": {"cell": {"a": 4.2, "c": 8.906}, "sites": [["Zr", "1a", 0, 0, 0], ["Ti", "4i", 0, 0.5, 0.2523], ["In", "1b", 0, 0, 0.5], ["In", "1c", 0.5, 0.5, 0], ["In", "1d", 0.5, 0.5, 0.5]], "relaxed_in": "r²SCAN", "starting_structure": "a calculated one from the Alexandria database"}, "ground_state": {"method": "r²SCAN", "program": "dft", "energy_above_hull_meV_per_atom": 58, "magnetic_order": "antiferromagnetic"}, "notes_on_the_results": {"notes": ["With 2% less and more volume (steps of 0.02 in ln V), and the shape and atoms relaxed, in the same magnetic order, the pressure changes by +2.00 and −1.86 GPa, which is a bulk modulus of 96.5 GPa. Each 1% of volume changes a by 0.29% and c by 0.42%.", "The integral of the spin density's size, which is 0.56 μB per atom, changes by −4.43% when squeezed and by +3.83% when stretched, so d ln m/d ln V is 2.07."]}, "run_times": {"this_property": ["r²SCAN relaxation in a fixed cell, 7 runs (8 atoms, 576 k-points, spin-polarised): from 17 s (1 step) to 28 s (3 steps) on 16 vCPUs (AMD EPYC), summing to 2.6 min."]}}